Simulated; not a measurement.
{"material": "amorphous Ge₂₃In₆Se₇₁", "nominal_atomic_percent": {"Ge": 23.0, "In": 6.0, "Se": 71.0}, "how_its_cells_were_made": "A learned potential (a NEP) cooled 6 melts of about 100 atoms (starting temperature 1200 K) at 0.7 K/ps, under 0.3 GPa, and another, PET-MAD, annealed them. VASP, in r²SCAN+rVV10 without spin, then relaxed each glass's atoms and volume at 0 K. The melts were cooled under a load, which was chosen to bring six trial glasses near their measured densities. So fast a quench leaves more disorder than a real glass has, and the composition may really crystallise or unmix.", "cells": 6, "density": {"method": "The volume that VASP's r²SCAN+rVV10 gave after the learned potential's quench.", "known_error": "It was about 4% under the measured density in 32 chalcogenide glasses and films.", "g_per_cm3": 4.34}, "thermal_conductivity": {"method": "Calculated by the harmonic theory of Allen and Feldman, in r²SCAN+rVV10 without spin, by our plane-wave PAW DFT code. That relaxed each cell's atoms again at its volume, to 0.003 eV/Å, and found its force constants by perturbation theory, at 300 eV and Γ. They were interpolated to 4×4×4 wavevectors, with the long-ranged forces of the Born charges. Those forces are left out in cell 4, where the filled and empty levels at that k-point, which may be a defect's, lie within 0.5 eV, and the levels there are smeared by 0.05 eV. A mode's diffusivity sums its couplings to the others by the heat flux, and we gave that sum's delta function a Gaussian's standard deviation of 0.39 to 0.41 meV, which is four spacings of the lower half of the modes. The modes have Bose–Einstein statistics, and the structure is frozen at every temperature. Anharmonicity, the long free paths of sound waves, any electrons' heat and a film's interfaces are left out.", "known_error": "It usually reads low, and it failed its check on changes. For about 35 chalcogenide glasses and films at room temperature, it gave a median of about 0.75 of the measured value, and 0.6 to 1.15 for eight in ten. Most bulk selenides read about 0.7, as did Ge₂Sb₂Te₅, the best-measured film, while one laboratory's films and two Te-rich glasses mostly read high. It followed the changes among bulk Ge–Ga–Se glasses, but among like tellurides it did worse than assuming none. Other temperatures are unchecked, and many such glasses soften or crystallise below 600 K.", "numerical_tests": "In tests on about ten chalcogenide cells, another k-point moved the value at 300 K by up to 4%, and the recommended 500 eV by about 1% at most. Leaving out the Born charges' forces lowered it by 2 to 6%. VASP's force constants, with our own sum, gave 7% more in one cell. Twice the atoms moved GeSe₂'s by −1 ± 3%.", "cautions": ["Some of these results are doubtful; see the notes after them."], "at_300_k_w_per_m_k": 0.14, "its_standard_error_over_the_cells": 0.0006, "by_cell_at_300_k_w_per_m_k": {"1": 0.14, "2": 0.141, "3": 0.141, "4": 0.141, "5": 0.141, "6": 0.138}, "thermal_diffusivity_at_300_k_mm2_per_s": 0.109, "by_temperature_w_per_m_k": {"100 K": 0.125, "150 K": 0.133, "200 K": 0.137, "250 K": 0.139, "300 K": 0.14, "400 K": 0.141, "500 K": 0.142, "600 K": 0.142}, "notes_on_the_results": {"cautions": ["In cells 1 and 4, some interpolated modes away from Γ are imaginary, and are left out."]}}, "minimum_thermal_conductivity": {"method": "Cahill and Pohl's formula, for comparison, with the speeds of sound from Voigt's averages of VASP's r²SCAN+rVV10 elastic constants. For those a learned potential proposed how the ions follow a strain.", "known_error": "It reads high. For about 35 chalcogenides, the value at 300 K was a median 1.3 times the measured one, and 1.1 to 2.1 for eight in ten. Such cells' Young's moduli average about 14% under the measured ones, so the speeds are probably a little low.", "longitudinal_and_transverse_speeds_km_per_s": [2.17, 1.17], "at_300_k_w_per_m_k": 0.25, "at_high_temperature_w_per_m_k": 0.26}, "thermodynamics": {"method": "Our harmonic sums over the same r²SCAN+rVV10 modes of our DFT code, at constant volume.", "known_error": "They weren't checked against measurements. They leave out anharmonicity, expansion, the glass transition and the configurational entropy.", "heat_capacity_j_per_g_k": {"100 K": 0.213, "150 K": 0.256, "200 K": 0.277, "250 K": 0.289, "300 K": 0.296, "400 K": 0.303, "500 K": 0.307, "600 K": 0.309}, "vibrational_entropy_at_300_k_j_per_k_and_mole_of_atoms": 40.7, "zero_point_energy_mev_per_atom": 27.6}, "vibrations": {"method": "Our sums over the same harmonic r²SCAN+rVV10 modes and Allen–Feldman diffusivities of our DFT code, with the cells pooled. A participation ratio is 1 where all atoms share a mode's energy equally.", "known_error": "They weren't checked against measurements. In four cells of various glasses, VASP's wavenumbers agreed within about 5 cm⁻¹ (root mean square). So small a cell describes the lowest band poorly, and overstates a localised mode's participation ratio.", "columns": ["per cent of the modes", "their mean diffusivity in mm²/s", "per cent of the conductivity at 300 K", "their mean participation ratio at Γ", "per cent of the infrared intensity at Γ, by the Born charges of cells 1, 2, 3, 5 and 6"], "by_wavenumber_per_cm": {"0 to 20": [2.7, 0.457, 11.8, 0.39, 0.2], "20 to 40": [8.2, 0.28, 22.4, 0.44, 0.8], "40 to 60": [10.2, 0.199, 19.7, 0.44, 1.5], "60 to 80": [10.9, 0.149, 15.6, 0.44, 2.4], "80 to 100": [9.9, 0.12, 11.4, 0.43, 3.3], "100 to 120": [7.9, 0.086, 6.5, 0.37, 3.2], "120 to 140": [5.0, 0.057, 2.7, 0.28, 1.6], "140 to 160": [3.1, 0.025, 0.7, 0.15, 2.5], "160 to 180": [2.7, 0.017, 0.4, 0.08, 4.6], "180 to 200": [6.0, 0.025, 1.4, 0.16, 7.0], "200 to 220": [4.9, 0.014, 0.6, 0.11, 5.6], "220 to 240": [3.7, 0.015, 0.5, 0.1, 11.1], "240 to 260": [5.8, 0.033, 1.7, 0.15, 19.7], "260 to 280": [6.9, 0.035, 2.0, 0.15, 16.0], "280 to 300": [5.9, 0.031, 1.5, 0.14, 10.9], "300 to 320": [5.2, 0.027, 1.2, 0.13, 8.4], "320 to 340": [0.9, 0.01, 0.1, 0.06, 1.2]}}, "dielectric_response": {"method": "Perturbation theory in r²SCAN+rVV10 by our DFT code, on one shifted k-point, with the ions' part from the harmonic modes at Γ. One soft mode can dominate that part in a cell, so these are medians over cells 1, 2, 3, 5 and 6.", "known_error": "These weren't checked against measurements, and defect levels in a quenched cell's gap can inflate them. In 99 chalcogenide cells the electronic constant was a median 6% above that of a method in VASP, and the static one 9%.", "electronic_dielectric_constant": 6.45, "static_dielectric_constant": 9.83, "mean_born_charges_e": {"Ge": 2.4, "In": 2.81, "Se": -1.02}}, "run_times": ["r²SCAN+rVV10 relaxation, perturbation theory with a field and Allen–Feldman sums in our DFT code, 5 runs (100 atoms): 992 to 1,264 s each on 16 vCPUs (AMD EPYC).", "r²SCAN+rVV10 relaxation, perturbation theory and Allen–Feldman sums in our DFT code (100 atoms): 996 s on 16 vCPUs (AMD EPYC)."]}